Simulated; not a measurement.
{"formula": "Hf6NiAs2", "space_group": "P-62m", "property": "Bader charges", "method": {"name": "r²SCAN, with Bader's analysis of the density", "program": "our DFT code", "known_error": "In our tests on over 100 crystals, our DFT code's and VASP's mean charges of an element differed by 0.01 e in the median, and by about 0.3 e at most, in perchlorates, where our DFT code's match a calculation with all the electrons."}, "notes": ["A Bader charge is not an oxidation state: in a salt it's usually smaller, and in an alloy it also counts how the atoms share the space.", "Our own script averages the atoms' charges, and gives any maximum of the density on a bond between two like atoms of a non-metal or metalloid to those atoms.", "Electrons between the atoms, as in an electride, count as an atom's unless the density has a maximum there.", "The values leave out spin–orbit coupling."], "structure": {"cell": {"a": 7.406, "c": 3.545}, "sites": [["Hf", "3f", 0.4087, 0, 0], ["Hf", "3g", 0.7526, 0, 0.5], ["Ni", "1a", 0, 0, 0], ["As", "2d", "1/3", "2/3", 0.5]], "relaxed_in": "r²SCAN", "starting_structure": "a calculated one from the Alexandria database"}, "values": {"mean_charges_e": {"Hf": 0.96, "Ni": -2.04, "As": -1.87}, "mean_basin_volumes_Å3": {"Hf": 16.9, "Ni": 19.1, "As": 23.9}}, "ground_state": {"method": "r²SCAN", "program": "our DFT code", "energy_above_hull_meV_per_atom": 0, "magnetic_order": "none"}, "run_times": {"this_property": ["Our DFT code, r²SCAN single point with Bader charges (9 atoms, 686 k-points): 62 s on 4 vCPUs (AMD EPYC)."]}}